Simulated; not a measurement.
{"formula": "SeOCl2", "space_group": "P2_1/c", "property": "electric field gradients and quadrupole couplings", "method": {"name": "r²SCAN+rVV10", "program": "dft", "known_error": "In our tests on 74 crystals, 83 quadrupole couplings of various elements lay typically 10% from the measured ones, and within 25% four times in five, though small ones can be far off."}, "notes": ["The gradients are for atoms at rest. Vzz is the tensor's principal value of largest size. A coupling is the size of eQVzz/h, for the isotope's tabulated quadrupole moment Q (Stone, IAEA, INDC(NDS)-0833, 2021). A site's number counts its element's sites in the structure's order.", "The remaining notes are on the crystal's structure and ground state.", "In a crystal of molecules, the gap in r²SCAN+rVV10 was typically 35 to 45% narrower than by G₀W₀ in our tests."], "values": {"sites": {"Se": {"Vzz_1e21_V_per_m2": -33.7, "asymmetry": 0.2}, "Cl1": {"Vzz_1e21_V_per_m2": 30.0, "asymmetry": 0.07, "Vzz_axis": "towards a neighbouring Se", "isotope": "35Cl", "quadrupole_coupling_size_MHz": 59.4, "highest_NQR_line_MHz": 29.7}, "Cl2": {"Vzz_1e21_V_per_m2": 30.5, "asymmetry": 0.03, "Vzz_axis": "towards a neighbouring Se", "isotope": "35Cl", "quadrupole_coupling_size_MHz": 60.3, "highest_NQR_line_MHz": 30.2}, "O": {"Vzz_1e21_V_per_m2": 12.8, "asymmetry": 0.2, "isotope": "17O", "quadrupole_coupling_size_MHz": 7.92, "highest_NQR_line_MHz": 2.36}}}, "structure": {"cell": {"a": 8.843, "b": 5.78, "c": 7.398, "beta": 100.64}, "sites": [["Se", "4e", 0.1555, 0.0646, 0.2405], ["Cl", "4e", 0.2573, 0.7281, 0.9187], ["Cl", "4e", 0.3781, 0.2281, 0.2253], ["O", "4e", 0.0796, 0.2705, 0.8761]], "relaxed_in": "r²SCAN+rVV10", "starting_structure": "a calculated one from the Open Quantum Materials Database"}, "ground_state": {"method": "r²SCAN+rVV10", "program": "dft", "energy_above_hull_meV_per_atom": 0, "magnetic_order": "none"}, "notes_on_the_results": {"notes": ["By Löwdin's projections, Cl1's p orbital along the axis of Vzz holds 1.40 electrons, and the two across it 1.94 each on average; Cl2's p orbital along the axis of Vzz holds 1.38 electrons, and the two across it 1.93 each on average. These counts move charge from anions to cations, so they compare only between sites with like neighbours, and to about 0.03 electron. In our tests such counts followed large changes of a gradient, but not always those of about 10%."]}, "run_times": {"this_property": ["r²SCAN+rVV10 single point with electric field gradients (16 atoms, 120 k-points): 9 s on 16 vCPUs (Intel Xeon).", "r²SCAN+rVV10 single point (16 atoms, 120 k-points): 10 s on 16 vCPUs (Intel Xeon).", "Together these used 5.1 vCPU-minutes."]}}